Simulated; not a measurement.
{"property": "XPS core-level shifts at a defect", "host": "bixbyite In₂O₃", "formula": "In2O3", "space_group": "Ia-3", "defect": "Mg on a site of In next to Si on a site of In", "symbol": "Mg_In–Si_In(0)", "charge": 0, "series": ["Core-level shifts of Si in bixbyite In₂O₃", "Core-level shifts of Mg in bixbyite In₂O₃", "Core-level shifts of the host's atoms around a guest on a site of In next to Si on a site of In in bixbyite In₂O₃"], "method": "Every value is calculated by DFT, and not measured, in the plane-wave PAW program VASP 6.6.1. The cell has 160 sites, on a lattice from r²SCAN in our DFT code, with one mean-value k-point, a cutoff of 410 eV and the PAW files In_d, Mg_GW, O and Si_GW. The start is the lowest state of this charge in an earlier search of many sites, shapes and spins, in r²SCAN and HSE06. Its relaxation is in the meta-GGA r²SCAN, as a closed shell. That state's bonds, charges and core levels are used to choose at most three atoms, within 5.5 Å of the defect. On that structure, r²SCAN, the screened hybrid HSE06 and the GGA PBEsol give each one's binding energy as the difference of two total energies (ΔSCF), without and with a whole core hole. Its electron leaves the cell, the valence electrons relax, and the atoms and the other core electrons are held. The hole has no spin, and there is no spin–orbit coupling. Such an energy holds a constant of the PAW file, so only its shift is given, from a reference in the same supercell. Our own code aligns each cell with the perfect one by its far atoms' core levels, and takes out the potential of a charged defect's images, as Kumagai and Oba's point charges (Phys. Rev. B 89, 195205) in the crystal's calculated static permittivity. Bader charges are from critic2, with the smooth valence density summed in the whole density's basins, so they can differ from all-electron ones. The warm-ups start from neutral atoms' density, which in a charged cell draws a harmless warning from VASP's mixer (BRMIX).", "definitions": "A positive shift is to a higher binding energy. It's that between two peaks of one sample, with one Fermi level, in the limit of few defects. A defect that moves the Fermi level also moves all the peaks together, which isn't counted. A charged defect's own potential is counted, with no screening by free carriers or by a nearby defect of the other sign. The initial-state part is from the Kohn–Sham core level in the ground state, and the screening part is the rest, which is negative where the electrons screen the hole better than at the reference. The final state is the one that an SCF with a closed shell reached, and there are no satellites, widths or intensities. Few atoms lie beside a dilute defect, so a shift doesn't show that its peak could be seen. A small v is a vacancy.", "lab_check": "This method missed its lab check, whose mark was a mean miss of 25%. On 36 shifts of a host's atom with one or two known bonds changed, r²SCAN's mean miss was 0.63 eV, or 56% of the measured shifts' mean size (59% in HSE06 and 52% in PBEsol). Of the 34 that were measured at 0.3 eV or more, it gave 33 the right sign and 1 almost no shift, but it gave the smaller shift of Si–H in silicon the wrong sign. All are lines of O, C, Si, Ge or As, so no metal's line was checked, and none was measured at a lone defect in a bulk crystal. They are of the same bond at a surface, at an interface or in a film, where its strain, screening and charge differ. Our shift was too large in 13 of the 14 where our defect was charged (mostly O–H), and too small in 15 of the 22 where it was neutral. On 6 shifts between two forms of a guest, mostly in heavily doped or implanted samples, r²SCAN's mean miss was 2.55 eV (89%), with every sign right. Most of that miss is from two shifts in SiO₂ between forms of opposite charge, which it made about 2.5 times too large.", "known_error": "In our tests in r²SCAN, a cell about twice as large moved 35 shifts at 16 charged defects by a mean 0.02 eV (1.5% of their mean size) and at most 0.08, and 12 shifts at 6 neutral ones by a mean 0.04 eV (6%) and at most 0.15, at a deep defect in silicon. A cutoff of 600 eV with harder PAW files for the light elements moved 20 shifts by a mean 0.01 eV (0.7%). Like atoms' core levels in the perfect cells differ by up to 0.04 eV, and mostly by under 0.01, so a shift of under 0.1 eV means little. Searching 61 defects again, with three times the random moves, found a lower state at 7 of their 183 stable charges (4%).", "notes": ["In our tests on a few gas molecules, the frozen core of this PAW file for Si made Si 2p shifts about 10% larger than all-electron ΔSCF's in PySCF with bonds to F or Cl, and about 20% with bonds to O.", "In our test on one pair of gas molecules, the frozen core of this PAW file for Mg made the Mg 2p shift 13% larger than all-electron ΔSCF's in PySCF."], "lines": [{"line": "Si 2p", "atom": "Si1", "which": "the defect's own Si", "neighbours_in_r²SCAN": "4 O at 1.66 to 1.70 Å", "Bader_charge_in_r²SCAN_e": 3.15, "against": "the line of Si_In(+1) in the same crystal", "shift_eV": {"r²SCAN": -0.84, "HSE06": -0.87, "PBEsol": -0.83}, "agreement_between_methods": "The three methods agree on the sign. They span 0.04 eV, or 5% of their mean size.", "parts_in_r²SCAN_eV": {"initial_state": -1.15, "screening": 0.31}, "alignment_and_images_included_in_r²SCAN_eV": -0.37, "reference_sites_in_r²SCAN": [{"neighbours": "6 O at 1.86 Å", "Bader_charge_e": 3.18}]}, {"line": "Mg 2p", "atom": "Mg2", "which": "the defect's own Mg", "neighbours_in_r²SCAN": "5 O at 2.05 to 2.17 Å", "Bader_charge_in_r²SCAN_e": 1.7, "against": "the line of Mg_In(-1) in the same crystal", "shift_eV": {"r²SCAN": 0.66, "HSE06": 0.68, "PBEsol": 0.63}, "agreement_between_methods": "The three methods agree on the sign. They span 0.05 eV, or 8% of their mean size.", "parts_in_r²SCAN_eV": {"initial_state": 0.65, "screening": 0.01}, "alignment_and_images_included_in_r²SCAN_eV": 0.23, "reference_sites_in_r²SCAN": [{"neighbours": "6 O at 2.15 Å", "Bader_charge_e": 1.7}]}, {"line": "O 1s", "atom": "O3", "which": "the O whose bonds the defect changes most, or one of several such, which is on or near a site of its own, 1.7 Å from the nearest part of the defect", "neighbours_in_r²SCAN": "1 Si at 1.66 Å and 2 In at 2.36 Å", "Bader_charge_in_r²SCAN_e": -1.52, "against": "the line of O in the perfect crystal", "shift_eV": {"r²SCAN": 0.23, "HSE06": 0.19, "PBEsol": 0.15}, "agreement_between_methods": "The three methods agree on the sign. They span 0.08 eV, or 42% of their mean size.", "parts_in_r²SCAN_eV": {"initial_state": -0.27, "screening": 0.5}, "alignment_and_images_included_in_r²SCAN_eV": -0.15, "reference_sites_in_r²SCAN": [{"neighbours": "4 In at 2.13 to 2.23 Å", "Bader_charge_e": -1.29}]}], "structure_in_r²SCAN": {"shape": "One Si lies on a 6-fold site of In, with 4 O at 1.66 to 1.70 Å. One Mg lies on a 6-fold site of In, with 5 O at 2.05 to 2.17 Å. Those two atoms are 3.98 Å apart. The site of In that holds Si is of kind 2 of 2, which has 6 O at 2.13 to 2.23 Å in the perfect crystal. The site of In that holds Mg is of kind 2 of 2, which has 6 O at 2.13 to 2.23 Å in the perfect crystal.", "largest_force_eV_per_Å": 0.04, "triplet_above_the_closed_shell_at_this_structure_and_k_point_eV": 2.19, "nearest_and_most_shifted_atoms": {"columns": "atom, x, y and z (Å from the defect's middle), Bader charge (e), and initial-state shift (eV; In 3d, Mg 2p, O 1s and Si 2p) from its own site in the perfect crystal, or for one of the defect's own atoms from its reference", "rows": ["Si1 0.080 -1.507 1.299 +3.15 -1.15", "Mg2 -0.080 1.507 -1.298 +1.70 +0.65", "O3 0.918 -0.552 0.227 -1.52 -0.27", "O4 -1.001 -2.391 0.343 -1.48 +0.39", "O5 -0.995 -0.607 2.248 -1.49 +0.38", "O6 0.856 -2.529 2.412 -1.50 +0.24", "O7 -1.013 -0.088 -2.176 -1.35 -0.38", "O8 -1.184 2.658 -2.678 -1.34 -0.48", "O9 -1.549 2.186 0.059 -1.33 -0.44", "O10 1.173 2.469 0.109 -1.33 -0.27", "O11 1.536 2.145 -2.599 -1.33 -0.47", "O12 1.722 0.163 2.711 -1.27 -0.69", "O13 1.722 -3.173 -0.137 -1.27 -0.71", "In14 -2.500 3.607 -1.261 +1.93 -0.22", "In15 -2.476 1.087 -3.427 +1.92 -0.12", "In16 -0.300 3.553 1.246 +1.92 -0.03", "In17 -0.003 -4.316 3.763 +1.92 +0.38"]}, "references": {"Mg_In(-1)": "One Mg lies on a 6-fold site of In, with 6 O at 2.15 Å. The site of In that holds Mg is of kind 1 of 2, which has 6 O at 2.18 Å in the perfect crystal.", "Si_In(+1)": "One Si lies on a 6-fold site of In, with 6 O at 1.86 Å. The site of In that holds Si is of kind 1 of 2, which has 6 O at 2.18 Å in the perfect crystal."}, "primitive_cell_Å": ["5.0785 5.0785 5.0785", "5.0785 -5.0785 -5.0785", "-5.0785 5.0785 -5.0785"], "supercell_matrix": [[-1, 1, 0], [-1, -1, -2], [-1, -2, -1]], "nearest_image_Å": 14.4}, "run_times": ["r²SCAN relaxation in VASP, with core levels and a triplet's single point, 3 runs (160 atoms): 756 to 1,347 s each on 16 vCPUs (AMD EPYC).", "r²SCAN relaxation of the perfect cell in VASP, with core levels and Bader charges (160 atoms): 545 s on 16 vCPUs (AMD EPYC).", "r²SCAN single point in VASP, and its Bader charges in critic2, 4 runs (160 atoms): 360 to 965 s each on 16 vCPUs (AMD EPYC, Intel Xeon).", "r²SCAN single points without a core hole and with each, in VASP, from a semilocal warm-up, 4 runs (160 atoms): 645 to 2,117 s each on 16 vCPUs (AMD EPYC, Intel Xeon).", "HSE06 single point without a core hole, in VASP, from a semilocal warm-up, 4 runs (160 atoms): 1,614 to 2,853 s each on 16 vCPUs (AMD EPYC, Intel Xeon).", "HSE06 single point with a core hole, in VASP, from a semilocal warm-up, 6 runs (160 atoms): 2,375 to 3,300 s each on 16 vCPUs (AMD EPYC).", "PBEsol single points without a core hole and with each, in VASP, from a semilocal warm-up, 4 runs (160 atoms): 420 to 636 s each on 16 vCPUs (AMD EPYC).", "PBEsol single point without a core hole, in VASP, from a semilocal warm-up (160 atoms): 215 s on 16 vCPUs (AMD EPYC)."]}